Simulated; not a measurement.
{"formula": "MgMn4S8", "space_group": "R-3m", "property": "magnetic ground state among collinear orders", "method": {"name": "r²SCAN", "program": "dft", "known_error": "On metals of V to Ni other than oxides and halides in our tests, it told rightly whether a magnet has a net moment or is an antiferromagnet in 82 of 96, made strong magnets' net moments 14% too large on average, and gave moments to 13 of 22 that have no magnetic order. Its competing phases and elements may have used any of our builds. Put on one zero, their energies agreed within 0.13 meV per atom in nine of ten, but about one magnetic run in fifty ended in another state."}, "notes": ["The moments are spins alone, and a site's is that within a sphere whose radius is about 0.4 of its atom's shortest bond.", "A label such as Mn1 counts that element's sites, in the structure's order.", "The polarisation is averaged over about 0.1 eV.", "Moments that are too large can reverse the polarisation's sign, as they do in iron.", "In our tests r²SCAN made most magnetic metals' net moments too large, a few by over half. A weak moment can be several times too large, and even a large one may not be real.", "Without a U, r²SCAN can turn an insulating sulfide or selenide with moments into a metal, as r²SCAN did GaV₄S₈ in our tests, though most such metals had no gap in HSE06 either."], "caution": "Some of these results are doubtful; see the notes after them.", "structure": {"cell": {"a": 6.914, "c": 18.145}, "sites": [["Mg", "3a", 0, 0, 0], ["Mn", "3b", 0, 0, 0.5], ["Mn", "9d", 0.5, 0, 0.5], ["S", "6c", 0, 0, 0.2376], ["S", "18h", 0.1597, 0.8403, 0.0933]], "relaxed_in": "r²SCAN", "starting_structure": "a calculated one from the Materials Project"}, "values": {"magnetic_order": "ferrimagnetic", "kind_of_order_is_decided_in_this_method": false, "net_moment_μB_per_formula_unit": 4.33, "magnetisation_T": 0.2, "site_moments_μB": {"Mn1": -4.08, "Mn2": 3.06, "S1": -0.12, "S2": -0.1}, "spin_polarisation_at_fermi_level_percent": 7, "list_of_orders": [{"order": "the ground state's order (spins opposed in all of the Mn1–Mn2 pairs at 3.47 Å and all at 6.37 Å)", "energy_meV_per_magnetic_atom": -18.6}, {"order": "spins opposed in all of the Mn1–Mn2 pairs at 3.47 Å and none at 6.37 Å", "energy_meV_per_magnetic_atom": -16.8}, {"order": "parallel spins", "energy_meV_per_magnetic_atom": 0}, {"order": "spins opposed in 2/3 of the Mn1–Mn2 pairs at 3.47 Å and 2/3 at 6.37 Å", "energy_meV_per_magnetic_atom": 11.3}]}, "ground_state": {"method": "r²SCAN", "program": "dft", "energy_above_hull_meV_per_atom": 32}, "notes_on_the_results": {"notes": ["By their coarse meshes of k-points, the list's energies can be several meV off.", "The magnetic order is undecided, since the lowest states are too close to rank with confidence. One of them has opposed spins and no net moment, and the values are for another. Spins are opposed in all of the Mn1–Mn2 pairs at 3.46 Å and in none of the Mn2–Mn2 pairs at 3.46 Å.", "This is the lowest state found from nine collinear starts. The list's distances and energies, per Mn, are from rougher runs with fewer k-points, on the structure relaxed from parallel spins. With the two compared states relaxed and with the full k-points, this state lies 20 meV per Mn below parallel spins. The list leaves out further states, from +11.9 up.", "The Mn ions lie on a symmetry axis and, by a rough count from the net moment, may have their d level partly filled, and no run started from a Jahn–Teller distortion that alternates from ion to ion. So r²SCAN could have missed a gap that needs such a distortion, or an order of the orbitals or charges.", "It isn't a half-metal: the majority spin has a gap of 0.40 eV, but the Fermi level lies 0.27 eV above it."]}}